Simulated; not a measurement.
{"formula": "Ca3Zn4Al2", "space_group": "C2/m", "property": "electric field gradients and quadrupole couplings", "method": {"name": "r²SCAN", "program": "dft", "known_error": "In our tests on 74 crystals, 83 quadrupole couplings of various elements lay typically 10% from the measured ones, and within 25% four times in five, though small ones can be far off."}, "notes": ["The gradients are for atoms at rest. Vzz is the tensor's principal value of largest size. A coupling is the size of eQVzz/h, for the isotope's tabulated quadrupole moment Q (Stone, IAEA, INDC(NDS)-0833, 2021). A site's number counts its element's sites in the structure's order."], "caution": "Some of these results are doubtful; see the notes after them.", "values": {"sites": {"Ca1": {"Vzz_1e21_V_per_m2": -0.96, "asymmetry": 0.37, "isotope": "43Ca", "quadrupole_coupling_size_MHz": 0.952, "highest_NQR_line_MHz": 0.201}, "Ca2": {"Vzz_1e21_V_per_m2": 0.67, "asymmetry": 0.1, "isotope": "43Ca", "quadrupole_coupling_size_MHz": 0.661, "highest_NQR_line_MHz": 0.142}, "Zn1": {"Vzz_1e21_V_per_m2": 4.57, "asymmetry": 0.68, "isotope": "67Zn", "quadrupole_coupling_size_MHz": 13.5, "highest_NQR_line_MHz": 3.76}, "Zn2": {"Vzz_1e21_V_per_m2": 7.8, "asymmetry": 0.21, "isotope": "67Zn", "quadrupole_coupling_size_MHz": 23.0, "highest_NQR_line_MHz": 6.84}, "Al": {"Vzz_1e21_V_per_m2": 2.55, "asymmetry": 0.66, "Vzz_axis": "towards a neighbouring Zn", "isotope": "27Al", "quadrupole_coupling_size_MHz": 9.04, "highest_NQR_line_MHz": 2.53}}}, "structure": {"cell": {"a": 10.936, "b": 4.467, "c": 8.57, "beta": 110.93}, "sites": [["Ca", "2a", 0, 0, 0], ["Ca", "4i", 0.3609, 0, 0.3119], ["Zn", "4i", 0.0887, 0, 0.4223], ["Zn", "4i", 0.2733, 0, 0.9353], ["Al", "4i", 0.3426, 0, 0.6767]], "relaxed_in": "r²SCAN", "starting_structure": "a calculated one from the Alexandria database"}, "ground_state": {"method": "r²SCAN", "program": "dft", "energy_above_hull_meV_per_atom": 21, "magnetic_order": "none"}, "notes_on_the_results": {"notes": ["By Löwdin's projections, Al's p orbital along the axis of Vzz holds 0.94 electrons, and the two across it 1.08 each on average. These counts move charge from anions to cations, so they compare only between sites with like neighbours, and to about 0.03 electron. In our tests an imbalance of under 0.2 electron followed the gradient poorly.", "At Ca1, Ca2, Zn1 and Zn2, a coarser mesh of k-points may change the gradient by up to a quarter, or by 0.04 × 10²¹ V/m² where it is small."]}, "run_times": {"this_property": ["r²SCAN single point with electric field gradients, 2 runs (9 atoms): 15 s (960 k-points) and 32 s (2,304 k-points) on 16 vCPUs (AMD EPYC).", "r²SCAN single point (9 atoms, 480 k-points): 13 s on 16 vCPUs (AMD EPYC).", "Together these used 16 vCPU-minutes."]}}